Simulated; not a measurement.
{"formula": "CuGa2Cl8", "space_group": "P2_1/c", "property": "lattice thermal conductivity", "of": {"temperature_K": 300}, "method": {"name": "the phonons' Boltzmann equation with three-phonon, four-phonon and isotope scattering but none by spins, and wave-like tunnelling between branches, on forces from r²SCAN+rVV10", "program": "The DFT code, phono3py 4.13 and FourPhonon 1.3, with our own scripts for the force constants", "known_error": "Our test against measurement left out runs that failed such a check."}, "notes": ["The forces are those of the ferromagnetic state that was calculated, at 0 K. Heat that the spins carry is left out, and so is their scattering of phonons. That scattering would lower the lattice's part, above all where the spins are disordered. In our test at 300 K, MnF₂, MnO and MnTe, and NiO and Fe₂O₃ with a U, came out at 0.7 to 1.4 times their measured conductivities, but Cr₂O₃ at 3.4 times.", "An element's sites are numbered in the order in which the structure lists them.", "Wavevectors q are in the reciprocal axes of the conventional cell.", "The remaining notes are on the crystal's structure and ground state.", "Without a U, the gap in r²SCAN+rVV10 of a compound with moments on an open d shell can be several times too narrow.", "r²SCAN+rVV10 can choose the wrong magnetic order, or give one to a crystal that really has none."], "caution": "Some of these results are doubtful; see the notes after them.", "values": {"conductivity_W_per_m_K": null}, "structure": {"cell": {"a": 6.351, "b": 7.35, "c": 12.016, "beta": 93.21}, "sites": [["Cu", "2a", 0, 0, 0], ["Ga", "4e", 0.1895, 0.2374, 0.6919], ["Cl", "4e", 0.1328, 0.7309, 0.3942], ["Cl", "4e", 0.1716, 0.2259, 0.3687], ["Cl", "4e", 0.3046, 0.0042, 0.1142], ["Cl", "4e", 0.3543, 0.0064, 0.6372]], "relaxed_in": "r²SCAN+rVV10", "starting_structure": "a measured one from the Crystallography Open Database"}, "ground_state": {"method": "r²SCAN+rVV10", "program": "dft", "energy_above_hull_meV_per_atom": 0, "magnetic_order": "ferromagnetic", "kind_of_order_is_decided_in_this_method": false}, "notes_on_the_results": {"notes": ["The conductivity isn't settled, since much of the heat would pass by tunnelling between modes, which this method overestimates in a crystal of weakly bound layers, chains or molecules.", "The solution itself came to 0.37 W/(m K), as a mean over directions. That and the figures below may be far off, and count as no values. The force constants were fitted to the forces in 70 randomly displaced supercells, with Born charges found by perturbation theory with PBEsol+U, on the crystal as relaxed in that, with a U of 7 eV on Cu.", "By direction, the solution came to 0.23 W/(m K) along a, 0.39 along b and 0.49 along c. The lowest isn't settled, since much of it is tunnelling between modes, which this method overestimates across weakly bound layers or chains.", "The heat capacity is 1.50 MJ/(m³ K). In displacements as large as classical thermal motion's, the cubic forces are 20% of the harmonic ones. The strongest bonds set that figure, which says little of a loosely held atom. Over all the modes, most of which carry little heat, the phonons' widths are on average 7.6% of their frequencies, and would be 4.1% without four-phonon scattering. Four-phonon collisions make 23% of the scattering of those that carry the heat.", "Half of the heat is carried by phonons below 24 cm⁻¹, and nine tenths below 83, in a spectrum that reaches 443 and whose widest gap runs from 184 to 252. Half is carried by free paths of over 5.2 nm, in modes that hold 0.88% of the heat capacity. Half is carried by phonons that are faster than 1.4 km/s, and half by those that live longer than 3.3 ps. These medians follow whichever modes still carry the heat, so more scattering can raise them.", "By frequency, in steps of 20 cm⁻¹ from zero, the shares of the heat are 37, 43, 8, 1, 3, 1 and 2%, with 4% above 140. By branch, counted from the lowest at each wavevector, the first 6 carry 22, 26, 23, 6, 7 and 2%, and the other 60 together 15%.", "These are the 8 modes with the largest shares of the heat on this mesh of 315 wavevectors, each with its number of equivalent wavevectors, its frequency, speed and lifetime, and their joint share: branch 3 at q = (0, 1/7, 0), ×2, 17 cm⁻¹, 2.5 km/s, 9.3 ps, 2.8%; branch 3 at q = (1/9, 0, 0), ×2, 13 cm⁻¹, 2.2 km/s, 12 ps, 2.5%; branch 2 at q = (0, 0, 1/5), ×2, 9 cm⁻¹, 1.7 km/s, 22 ps, 2.3%; branch 3 at q = (0, 0, 1/5), ×2, 17 cm⁻¹, 3.0 km/s, 6.2 ps, 2.2%; branch 2 at q = (1/9, 0, 0), ×2, 8 cm⁻¹, 1.5 km/s, 23 ps, 2.2%; branch 3 at q = (0, 1/7, 1/5), ×4, 23 cm⁻¹, 2.5 km/s, 4.7 ps, 2.1%; branch 2 at q = (0, 1/7, 0), ×2, 11 cm⁻¹, 1.7 km/s, 14 ps, 1.8%; branch 2 at q = (1/9, 1/7, 0), ×4, 14 cm⁻¹, 1.6 km/s, 9.4 ps, 1.8%. The modes nearest Γ also stand for the longer waves that the mesh misses, so their shares, and those of the lowest frequencies, depend on the mesh. The four-phonon rates are sampled at random, so the lifetime and share of a mode that is scattered mostly that way can be far off.", "It would be 20% higher without four-phonon scattering, the same with one isotope of each element, and the same by relaxation times. Tunnelling between modes gives 45% of it, or 0.17 W/(m K), which is left out of the shares of the heat above. Our own correction for the longest sound waves, which phono3py's mesh samples poorly, gives 8% of the conductivity. In grains of 100 nm, whose walls scatter every phonon, it is 0.35 W/(m K), or 95% as much. That includes 0.17 W/(m K) of tunnelling, which was calculated again with the walls' scattering added to the modes' widths. Of the heat in those grains, tunnelling aside, half is carried below 25 cm⁻¹ and nine tenths below 90, and the lowest three branches carry 68%. Tunnelling isn't calculated again for the mean values without four-phonon scattering and with one isotope of each element, but is held at 0.17 W/(m K).", "By the fitted force constants, the lowest optical mode at Γ is 35 cm⁻¹, with 63% of its kinetic energy on Cl (21% on Cl4 and 17% on Cl3), 23% on Ga and 14% on Cu; and the lowest mode of the waves that double the cell, at q = (0, 0, 1/2), is 18 cm⁻¹, with 59% of its kinetic energy on Cl (17% on Cl2 and 16% on Cl3), 27% on Ga and 14% on Cu. Under 40 cm⁻¹ the fit can be off by tens of cm⁻¹, and can hide a weak instability. A mode can be low because its atoms are heavy, so these shares needn't show which atom is held most loosely.", "At 300 K its phonons are strongly damped. Heat then also shifts their frequencies, which is left out, and can change the value by a third or more.", "A separate calculation of its harmonic spectrum, by frozen waves, found no imaginary mode at its own wavevectors.", "The remaining notes are on the crystal's structure and ground state.", "Its volume ends 5% smaller than in the measured structure from which it began. The calculation leaves out thermal and zero-point expansion.", "The magnetic order is undecided, since the lowest states are too close to rank with confidence."]}, "run_times": {"this_property": ["Drawing of randomly displaced supercells: 2 s on 4 vCPUs (Intel Xeon).", "r²SCAN+rVV10 single point, 74 runs (spin-polarised): from 35 s (66 atoms, 6 k-points) to 3.0 min (110 atoms, 2×2×2 k-mesh) on 16 vCPUs, summing to 97 min.", "PBEsol+U single point, 4 runs (22 atoms, spin-polarised): from 22 s (12 k-points, light settings) to 42 s (16 k-points) on 4 vCPUs (Intel Xeon), summing to 2.2 min.", "PBEsol+U search for the lowest filling of the orbitals, 2 runs (22 atoms, 4 k-points, spin-polarised, light settings): 18 to 19 s each on 4 vCPUs (Intel Xeon).", "PBEsol+U relaxation, 3 runs (22 atoms, spin-polarised): from 15 s (18 k-points, 2 steps) to 55 s (16 k-points, 10 steps) on 16 vCPUs (Intel Xeon), summing to 1.9 min.", "PBEsol+U single point with band energies, 2 runs (22 atoms, 75 k-points, spin-polarised): 47 s (bands at 17 k-points) and 68 s (bands at 69 k-points) on 16 vCPUs (Intel Xeon).", "PBEsol+U DFPT permittivity and Born charges with their ground state (22 atoms, 36 k-points, further k-points of its own for the field's response, spin-polarised): 2.6 min on 16 vCPUs (Intel Xeon).", "phono3py and FourPhonon, phonon Boltzmann transport with three-phonon scattering and randomly sampled four-phonon processes, after a fit of force constants to given forces (22 atoms, 315 three-phonon q-points): 6.3 min on 16 vCPUs (Intel Xeon).", "Together these used 29 vCPU-hours."]}}